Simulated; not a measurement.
{"formula": "Eu3TcO6", "space_group": "R-3", "property": "electric field gradients and quadrupole couplings", "method": {"name": "r²SCAN", "program": "dft", "known_error": "In our tests on 74 crystals, none a known magnet or with a U, 83 quadrupole couplings lay typically 10% from the measured ones, but small ones can be far off, and in four salts with nearly degenerate d orbitals Fe's Mössbauer splittings were mostly 1.6 to 3 times too large."}, "notes": ["The gradients are for atoms at rest. Vzz is the tensor's principal value of largest size. A coupling is the size of eQVzz/h, for the isotope's tabulated quadrupole moment Q (Stone, IAEA, INDC(NDS)-0833, 2021). A site's number counts its element's sites in the structure's order.", "Spin–orbit coupling is left out, which can move the gradients at and beside Eu. In our tests it moved some heavy elements' by next to nothing, and Bi's in Bi₂Se₃ by over half.", "The gradients are those of the magnetic state, whose order, uneven filling of the orbitals or slight distortion can give a site a gradient or an asymmetry that the structure's symmetry forbids. Where it makes a site's atoms differ, the largest is given. An NQR line leaves out the hyperfine field of that order, which would split it.", "The remaining notes are on the crystal's structure and ground state.", "r²SCAN can make the volume of a compound of divalent Eu 5% too small. It also binds trivalent Eu too weakly, by about 0.6 eV for each Eu atom beyond its usual error, in our test against measurement.", "r²SCAN can give a metal moments that are too large, or that the real one lacks, and can choose the wrong order."], "caution": "The crystal's structure or ground state is in some doubt; see the notes after the results.", "values": {"sites": {"Eu": {"Vzz_1e21_V_per_m2": null}, "Tc1": {"Vzz_1e21_V_per_m2": -1.95, "asymmetry": 0.0, "isotope": "99Tc", "quadrupole_coupling_size_MHz": 6.08, "highest_NQR_line_MHz": 1.01}, "Tc2": {"Vzz_1e21_V_per_m2": 3.25, "asymmetry": 0.0, "isotope": "99Tc", "quadrupole_coupling_size_MHz": 10.1, "highest_NQR_line_MHz": 1.69}, "O1": {"Vzz_1e21_V_per_m2": 4.36, "asymmetry": 0.16, "Vzz_axis": "towards a neighbouring Tc", "isotope": "17O", "quadrupole_coupling_size_MHz": 2.7, "highest_NQR_line_MHz": 0.806}, "O2": {"Vzz_1e21_V_per_m2": 4.77, "asymmetry": 0.02, "Vzz_axis": "towards a neighbouring Tc", "isotope": "17O", "quadrupole_coupling_size_MHz": 2.95, "highest_NQR_line_MHz": 0.885}}}, "structure": {"cell": {"a": 9.671, "c": 11.073}, "sites": [["Eu", "18f", 0.0421, 0.2678, 0.2026], ["Tc", "3a", 0, 0, 0], ["Tc", "3b", 0, 0, 0.5], ["O", "18f", 0.0276, 0.1804, 0.8921], ["O", "18f", 0.0301, 0.1952, 0.4049]], "relaxed_in": "r²SCAN", "starting_structure": "a guess, made by putting other elements into another crystal's structure, and relaxing or resizing it with learned potentials"}, "ground_state": {"method": "r²SCAN", "program": "dft", "energy_above_hull_meV_per_atom": 0, "magnetic_order": "ferromagnetic", "kind_of_order_is_decided_in_this_method": false}, "notes_on_the_results": {"notes": ["In 10²¹ V/m², Vzz comes out as −7.4 (asymmetry 0.54) at Eu. That isn't given as a value, since the f shell isn't half full, and this calculation can't be relied on for which of its orbitals are filled.", "By Löwdin's projections, O1's p orbital along the axis of Vzz holds 1.57 electrons, and the two across it 1.68 each on average; O2's p orbital along the axis of Vzz holds 1.58 electrons, and the two across it 1.69 each on average. These counts move charge from anions to cations, so they compare only between sites with like neighbours, and to about 0.03 electron. In our tests an imbalance of under 0.2 electron followed the gradient poorly.", "At Tc1 and Tc2, a coarser mesh of k-points may change the gradient by up to a quarter, or by 0.04 × 10²¹ V/m² where it is small.", "The remaining notes are on the crystal's structure and ground state.", "Its Eu has a moment of about 6 μB, which marks it as trivalent, or nearly so. The real trivalent ion has no moment in its ground state, since its orbital moment, which is left out here, cancels its spin. r²SCAN also puts its one empty majority-spin 4f level at or just above the Fermi level, which closes any real gap or makes it far too narrow.", "The magnetic order is undecided, since the lowest states are too close to rank with confidence.", "r²SCAN puts europium's filled 4f states too high, which often closes a gap, and then makes its magnetic order unreliable. In that functional the crystal's electrons nearly fill whole bands, so the real one may well be a semiconductor."]}, "run_times": {"this_property": ["r²SCAN single point with electric field gradients (20 atoms, 648 k-points, spin-polarised): 12 min on 32 vCPUs (Intel Xeon).", "r²SCAN single point with electric field gradients (20 atoms, 275 k-points, spin-polarised): 3.7 min on 16 vCPUs (Intel Xeon).", "r²SCAN single point (20 atoms, 324 k-points, spin-polarised): 5.5 min on 16 vCPUs (Intel Xeon).", "Together these used 9.1 vCPU-hours."]}}